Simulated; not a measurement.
{"material": "amorphous SiO₂/largely crystalline HfO₂ with an oxide layer of 75% Ba and 25% B", "family": "dipole layers between amorphous silica and largely crystalline hafnia", "design": {"dopant": "B", "codopant": "Ba", "share": 75}, "added_cations_1e14_per_cm2": {"B": 1.81, "Ba": 5.44}, "method": "Learned potentials made this structure. NEP89 quenched the two films, and PET-MAD relaxed them, and then, with every mass set to 25 u, melted the middle of the stack at 5000 K, held it at 3200 K for 4.5 ps, cooled it to 1400 K in 9 ps and then to 100 K, and relaxed it. r²SCAN at 500 eV (PAW, Γ point, dipole correction) then relaxed it for up to 12 steps, towards 0.12 eV/Å. Atoms tagged 0 stayed where the potentials put them, and those tagged 2 moved as one body. The undoped stacks' and crystalline oxides' values were calculated beforehand in the DFT code, with the same PAW files. A threshold shift is the vacuum step of a blank, which is the same stack with a layer of HfO₂, less this stack's.", "check_against_measurements": "This method missed its check: for six elements, differences between mean shifts were 0.32 V off, where 0.25 was allowed and predicting no change gives 0.44. That supports a large change's direction, and not its size. The other quantities are unchecked. No measured shift was compared for B. No measured shift was compared for Ba.", "limits": "There is no silicon channel, gate metal or fixed charge, and the layer was put at the interface by hand. The potentials have no explicit long-range electrostatics. PET-MAD's energies favour large dipoles more than r²SCAN's do, so it probably exaggerates differences between layers. The slab's free faces can set its gap. The melt's height is fixed by an assumed volume for each oxide, which the added thickness mostly repeats.", "note": "This is one small glass. Its step scatters from glass to glass by 0.6 to 1.2 V, depending on the layer, so only the mean of many is a prediction. A state's shares are as the DFT code divides it among the atoms, and another division would give other shares.", "zero_of_the_shifts": "The blank only adds HfO₂ to HfO₂, which should shift nothing, yet its vacuum step lies 0.26 ± 0.05 V from that of the stack with no layer, for an unknown cause. So the zero of these shifts is unsure by about that much, and those from the blank were mostly more negative than the measured ones.", "threshold_shift_of_all_cells_V": {"mean": -1.201, "standard_error": 0.093, "cells": 127, "mean_from_the_stack_with_no_layer": -0.94}, "r2SCAN": {"vacuum_step_hafnia_less_silica_eV": -0.183, "slab_gap_eV": 4.28, "highest_filled_state_shares": {"O": 0.95, "Si": 0.0, "Hf": 0.04, "Ba": 0.0, "B": 0.0}, "lowest_empty_state_shares": {"O": 0.71, "Si": 0.22, "Hf": 0.01, "Ba": 0.05, "B": 0.01}, "threshold_shift_V": -1.278, "largest_force_left_eV_per_angstrom": 0.501, "dopants": {"B": {"effective_coordination_number": 2.49, "oxygen_bond_angstrom": 1.316, "share_of_its_oxygens_on_Si": 0.0, "share_of_its_oxygens_on_Hf": 0.6}, "Ba": {"effective_coordination_number": 5.26, "oxygen_bond_angstrom": 2.7, "share_of_its_oxygens_on_Si": 0.52, "share_of_its_oxygens_on_Hf": 0.48}}, "Si_O_Si_bridges": 44, "oxygens_on_one_Si": 8, "O_O_bonds": 0}, "structure_from_the_learned_potentials": {"cell_angstrom": [10.5, 10.5, 30.0], "elements": "O Si O O O O O O O O O O O Si Si Si O O Si Si O O O O Si Si O Si Si O Si O Si O O O O Si O Si Si O O O Si O O O O O Si O O O O O O O Si O Si O Si O O Si Si Si Si O O O Hf O O Hf Hf O O O O O O O O O O O O Hf O O O Hf O Hf O O O O O O Hf O Hf O O Hf Hf Hf O O Hf O O O Hf Hf O O O O Hf O Hf Hf O Hf O Hf O Hf O O Hf Hf O O O Hf O O O Hf O Ba Ba O O O O B Ba O O O Ba Ba O Ba B", "tags": "01100111000100001100110111110001100100111000001010010110000111100011001111121122222111212221111211212221112211212222112211212122112221122211121211111111111111111", "positions_angstrom": [[9.02, 7.674, 6.365], [9.003, 9.071, 12.456], [1.404, 6.654, 13.908], [6.569, 7.898, 8.974], [5.704, 0.952, 8.016], [2.379, 8.956, 13.148], [0.966, 0.005, 14.737], [2.75, 1.546, 10.17], [7.184, 9.766, 6.427], [5.627, 4.313, 5.799], [6.888, 3.154, 7.683], [2.008, 0.965, 12.624], [9.786, 10.264, 6.324], [10.114, 6.482, 6.703], [3.222, 9.884, 6.645], [6.782, 3.162, 6.055], [10.447, 9.81, 12.279], [10.19, 5.211, 15.19], [4.653, 4.762, 7.064], [9.652, 3.538, 6.339], [5.736, 6.263, 10.786], [1.654, 7.19, 11.289], [3.261, 10.345, 8.197], [5.865, 2.429, 10.083], [4.88, 7.508, 11.496], [2.348, 7.954, 9.998], [1.778, 9.47, 10.024], [2.307, 7.365, 12.794], [9.175, 4.836, 8.961], [6.327, 1.685, 5.564], [5.993, 0.391, 6.492], [6.994, 10.356, 10.046], [0.918, 6.222, 15.491], [0.166, 2.249, 6.198], [3.303, 5.57, 6.64], [9.634, 3.248, 12.892], [5.41, 5.811, 8.03], [2.508, 6.942, 7.057], [0.504, 7.429, 16.501], [6.816, 1.259, 10.811], [7.696, 8.948, 9.655], [2.224, 7.022, 8.649], [3.272, 8.268, 6.564], [9.987, 6.098, 8.295], [8.67, 9.215, 6.855], [1.891, 0.118, 6.023], [8.511, 8.401, 10.982], [4.352, 3.371, 7.901], [8.219, 2.025, 10.975], [10.084, 5.055, 5.892], [0.534, 0.724, 6.727], [9.584, 4.283, 10.441], [1.067, 7.062, 6.345], [2.462, 3.445, 12.106], [9.057, 8.059, 13.665], [8.748, 9.251, 8.477], [8.274, 3.358, 5.483], [9.363, 3.619, 7.922], [5.638, 2.512, 8.489], [0.385, 2.063, 10.872], [1.233, 10.16, 13.204], [1.849, 6.139, 18.54], [9.572, 2.861, 11.362], [4.597, 10.316, 5.924], [0.81, 0.624, 8.356], [6.348, 6.304, 9.23], [1.901, 2.12, 11.467], [6.277, 10.045, 12.986], [2.168, 0.381, 9.246], [7.698, 5.417, 9.225], [7.897, 10.21, 12.796], [3.94, 8.093, 10.324], [0.283, 7.439, 18.659], [5.096, 4.654, 16.933], [7.233, 8.753, 20.876], [2.013, 0.756, 24.084], [2.168, 9.932, 20.462], [7.147, 5.817, 20.109], [3.762, 7.155, 24.516], [3.762, 9.962, 24.456], [7.261, 9.964, 24.464], [7.264, 1.906, 24.515], [3.762, 4.713, 24.462], [0.306, 3.707, 20.739], [7.309, 3.378, 20.873], [5.885, 0.945, 12.124], [9.002, 4.759, 22.508], [2.159, 8.894, 18.705], [9.011, 7.481, 22.7], [9.012, 0.759, 24.086], [5.511, 10.007, 22.503], [6.914, 0.371, 19.554], [4.552, 2.491, 14.868], [5.441, 9.71, 20.359], [0.045, 1.934, 16.992], [2.013, 6.007, 24.089], [6.611, 5.45, 14.131], [3.843, 1.584, 17.487], [9.001, 10.008, 22.502], [3.53, 7.86, 17.122], [7.26, 4.715, 24.47], [5.511, 4.759, 22.507], [5.514, 0.758, 24.088], [3.982, 0.678, 20.537], [5.572, 4.702, 20.374], [3.73, 8.652, 20.946], [3.762, 1.903, 24.514], [0.263, 3.344, 22.988], [3.493, 2.207, 19.363], [1.951, 4.999, 20.257], [2.01, 4.755, 22.506], [2.032, 3.568, 18.763], [3.764, 8.593, 22.985], [2.013, 2.228, 22.697], [5.512, 7.48, 22.703], [2.01, 10.004, 22.501], [3.564, 5.9, 17.354], [9.049, 5.129, 20.273], [0.26, 9.963, 24.454], [0.263, 7.155, 24.514], [3.634, 3.629, 20.905], [9.432, 9.053, 18.503], [0.263, 8.592, 22.984], [5.467, 3.024, 19.105], [7.262, 3.349, 22.991], [0.231, 2.443, 18.835], [7.264, 7.157, 24.517], [3.763, 3.344, 22.988], [0.283, 9.067, 20.77], [7.46, 2.248, 19.153], [0.264, 1.904, 24.513], [9.011, 6.009, 24.092], [5.515, 2.231, 22.702], [8.985, 3.665, 18.797], [8.86, 9.84, 20.221], [5.513, 6.008, 24.092], [9.012, 2.232, 22.7], [0.261, 4.713, 24.459], [1.646, 1.14, 19.582], [5.232, 2.73, 16.656], [4.112, 5.669, 19.395], [2.012, 7.478, 22.699], [4.835, 6.765, 15.344], [7.262, 8.598, 22.988], [3.87, 6.833, 12.615], [3.667, 10.068, 15.595], [4.89, 3.596, 12.706], [5.787, 8.678, 12.144], [0.3, 6.284, 20.504], [4.572, 9.301, 18.58], [9.258, 6.23, 18.522], [3.437, 8.657, 18.212], [9.164, 5.768, 12.796], [9.284, 1.233, 19.699], [2.203, 5.319, 15.972], [7.146, 2.317, 17.12], [1.19, 2.917, 14.859], [9.378, 10.07, 16.118], [5.805, 10.045, 14.468], [8.123, 4.997, 16.702], [5.712, 6.128, 14.733]]}, "structure_after_r2SCAN": {"cell_angstrom": [10.5, 10.5, 30.0], "elements": "O Si O O O O O O O O O O O Si Si Si O O Si Si O O O O Si Si O Si Si O Si O Si O O O O Si O Si Si O O O Si O O O O O Si O O O O O O O Si O Si O Si O O Si Si Si Si O O O Hf O O Hf Hf O O O O O O O O O O O O Hf O O O Hf O Hf O O O O O O Hf O Hf O O Hf Hf Hf O O Hf O O O Hf Hf O O O O Hf O Hf Hf O Hf O Hf O Hf O O Hf Hf O O O Hf O O O Hf O Ba Ba O O O O B Ba O O O Ba Ba O Ba B", "tags": "01100111000100001100110111110001100100111000001010010110000111100011001111121122222111212221111211212221112211212222112211212122112221122211121211111111111111111", "positions_angstrom": [[9.02, 7.674, 6.365], [9.03, 8.998, 12.345], [1.306, 6.637, 13.875], [6.569, 7.898, 8.974], [5.704, 0.952, 8.016], [2.373, 8.907, 13.116], [0.78, -0.134, 14.668], [2.711, 1.559, 10.169], [7.184, 9.766, 6.427], [5.627, 4.313, 5.799], [6.888, 3.154, 7.683], [1.927, 0.911, 12.594], [9.786, 10.264, 6.324], [10.114, 6.482, 6.703], [3.222, 9.884, 6.645], [6.782, 3.162, 6.055], [10.487, 9.67, 12.147], [9.866, 5.112, 14.839], [4.653, 4.762, 7.064], [9.652, 3.538, 6.339], [5.746, 6.265, 10.792], [1.638, 7.155, 11.253], [3.261, 10.345, 8.197], [5.792, 2.397, 10.087], [4.857, 7.485, 11.528], [2.349, 7.946, 10.002], [1.796, 9.464, 10.01], [2.24, 7.313, 12.775], [9.175, 4.836, 8.961], [6.327, 1.685, 5.564], [5.993, 0.391, 6.492], [6.934, 10.317, 10.027], [0.564, 6.076, 15.308], [0.166, 2.249, 6.198], [3.303, 5.57, 6.64], [9.441, 3.168, 12.83], [5.41, 5.811, 8.03], [2.508, 6.942, 7.057], [0.03, 7.193, 16.36], [6.766, 1.224, 10.792], [7.676, 8.941, 9.631], [2.224, 7.022, 8.649], [3.272, 8.268, 6.564], [9.987, 6.098, 8.295], [8.67, 9.215, 6.855], [1.891, 0.118, 6.023], [8.491, 8.317, 10.909], [4.352, 3.371, 7.901], [8.166, 2.002, 10.82], [10.084, 5.055, 5.892], [0.534, 0.724, 6.727], [9.586, 4.251, 10.414], [1.067, 7.062, 6.345], [2.294, 3.436, 12.085], [9.005, 7.987, 13.556], [8.748, 9.251, 8.477], [8.274, 3.358, 5.483], [9.363, 3.619, 7.922], [5.638, 2.512, 8.489], [0.305, 1.987, 10.848], [1.189, 10.078, 13.167], [1.226, 5.803, 18.431], [9.498, 2.807, 11.302], [4.597, 10.316, 5.924], [0.81, 0.624, 8.356], [6.348, 6.304, 9.23], [1.811, 2.08, 11.46], [6.365, 10.024, 12.982], [2.168, 0.381, 9.246], [7.698, 5.417, 9.225], [7.966, 10.184, 12.646], [3.94, 8.071, 10.341], [-0.336, 7.115, 18.52], [4.532, 4.512, 16.674], [6.605, 8.377, 20.638], [1.39, 0.354, 23.852], [1.562, 9.579, 20.22], [6.542, 5.474, 19.96], [3.139, 6.753, 24.283], [3.139, 9.56, 24.224], [6.638, 9.562, 24.232], [6.641, 1.503, 24.282], [3.14, 4.31, 24.229], [-0.292, 3.318, 20.521], [6.66, 2.987, 20.66], [5.894, 0.904, 12.139], [8.38, 4.357, 22.276], [1.575, 8.534, 18.465], [8.388, 7.078, 22.468], [8.389, 0.356, 23.854], [4.888, 9.605, 22.27], [6.288, 0.024, 19.353], [4.271, 2.265, 14.662], [4.822, 9.328, 20.125], [-0.6, 1.887, 16.741], [1.39, 5.605, 23.856], [6.452, 5.4, 14.054], [3.291, 1.355, 17.194], [8.379, 9.606, 22.27], [2.969, 7.469, 16.866], [6.638, 4.313, 24.237], [4.889, 4.357, 22.275], [4.891, 0.355, 23.856], [3.368, 0.308, 20.28], [4.982, 4.341, 20.188], [3.111, 8.284, 20.696], [3.139, 1.501, 24.282], [-0.36, 2.941, 22.756], [2.893, 1.847, 19.103], [1.33, 4.627, 20.104], [1.387, 4.352, 22.274], [1.455, 3.245, 18.546], [3.142, 8.191, 22.753], [1.39, 1.826, 22.464], [4.89, 7.078, 22.47], [1.387, 9.601, 22.269], [2.961, 5.573, 17.356], [8.433, 4.789, 20.073], [-0.363, 9.56, 24.222], [-0.36, 6.753, 24.282], [3.026, 3.221, 20.677], [8.784, 8.684, 18.276], [-0.36, 8.19, 22.752], [4.86, 2.731, 18.843], [6.64, 2.946, 22.759], [-0.363, 2.114, 18.641], [6.641, 6.754, 24.284], [3.14, 2.942, 22.756], [-0.328, 8.677, 20.495], [6.866, 1.891, 18.952], [-0.359, 1.502, 24.281], [8.388, 5.607, 23.859], [4.892, 1.828, 22.47], [8.38, 3.307, 18.651], [8.222, 9.473, 19.977], [4.891, 5.606, 23.86], [8.39, 1.83, 22.468], [-0.362, 4.311, 24.227], [1.057, 0.761, 19.263], [4.718, 2.565, 16.5], [3.489, 5.374, 19.341], [1.39, 7.075, 22.466], [5.194, 7.238, 15.25], [6.639, 8.195, 22.756], [3.825, 6.787, 12.621], [3.834, 9.72, 15.497], [4.696, 3.583, 12.701], [5.767, 8.648, 12.196], [-0.34, 5.919, 20.357], [3.96, 8.986, 18.295], [8.698, 5.844, 18.288], [2.828, 8.317, 17.931], [8.798, 5.699, 12.636], [8.686, 0.853, 19.426], [1.739, 5.064, 15.846], [6.593, 2.039, 16.94], [0.929, 2.682, 14.799], [9.029, 9.719, 15.852], [6.109, 10.012, 14.522], [7.949, 4.386, 16.37], [5.809, 6.326, 14.673]]}, "run_times": ["melt and quench of 2 cells with the learned potential PET-MAD, 64 runs (161 atoms): 2,412 to 5,776 s each on 4 vCPUs (AMD EPYC, Intel Xeon).", "r²SCAN relaxation, 127 runs (161 atoms): 145 to 1,361 s each on 16 vCPUs (AMD EPYC, Intel Xeon).", "HSE06 single point, 4 runs (161 atoms): 415 to 1,049 s each on 16 vCPUs (AMD EPYC, Intel Xeon)."]}